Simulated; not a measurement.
{"subject": "Segregation of Al to the coincidence interface of Ru(0001) with TiN(001)", "series": ["Guests at the coincidence interface of Ru(0001) with TiN(001), in which the guest changes", "Al at the interfaces of Ru (hcp), in which the other material or the faces that meet changes"], "method": "Plane-wave PAW r²SCAN, at a cutoff of 510 eV, with no spin–orbit coupling, zero-point energy or entropy. The periodic cell has 184 sites and one guest for every 1.01 nm² of the interface, 9.8 Å from its images. Its size is fixed, and its second interface, whose atoms are held, is 12.9 Å away across the Ru. The learned potential PET-MAD proposed forms at the interface from 47 starts. r²SCAN relaxed 9 of those forms, mostly the likeliest to be lowest. The perfect crystal, in a cell of 96 sites, was searched likewise. The starts had the guest both on sites and in holes, and an atom that it replaces goes to the perfect crystal. A guest beside a vacancy wasn't tried, and a large one may lie lower there. Nor was it tried on the sites of the TiN or inside that, where it may lie lower. Relaxations ran to 0.015 eV/Å, looser than the program's default, on 4 k-points with a Gaussian smearing of 0.25 eV. Each energy is a single point on 26 k-points, at a smearing of 0.15 eV, with a search for lower electronic states, extrapolated to no smearing. In those the program solves a few k-points and interpolates to the rest, which isn't its default, and the search's trials take a coarser mesh. The other cells' meshes are about as dense. The other methods are such single points on r²SCAN's lowest structures, scaled to their own volume of Ru: PBEsol (480 eV, lengths × 0.9954) and RPBE (480 eV, lengths × 1.0116). Neighbours are an element's atoms up to 1.25 times as far as its nearest. A segregation energy is a form's energy less that of the guest's lowest form in the perfect crystal, so a negative one means that the interface binds it. Whether the guest would dissolve or precipitate isn't tested.", "known_errors": "In our tests on 6 cases at interfaces, twice the area moved the lowest segregation energy by 0.04 eV on average (8% of the mean size, and at most 0.11 eV), and the change in the work of separation by 0.07 eV on average (8% of the mean size, and at most 0.18 eV). Harder searches on other potentials found a form over 0.05 eV lower, in the bulk or at the interface, in none of 20 random cases, and on the faces in 4 of 20. None of those tests had a compound wire or SiO2. ", "lab_check": "Too few measurements could be compared to pass or fail our segregation energies at interfaces. Against the only one, a loosely measured enthalpy at Al's interface with Al₂O₃, r²SCAN bound the guest too weakly, by 57% of the measured size.", "clean_interface": {"method": "r²SCAN", "surface_cells_of_wire_and_partner": [16, 11], "angle_between_their_shortest_lattice_vectors_deg": 4.3, "wire_strain_percent": 0, "partner_principal_strains_percent": [3.1, -0.2], "wire_thickness_A": 12.9, "partner_thickness_A": 8.6, "wire_atoms_in_a_full_layer": 16, "wire_atoms_added_at_the_interface": 0, "wires_outer_layers": [{"atoms": 16, "spacing_from_the_partners_first_layer_A": 2.24}], "pairs_across_the_interface": {"Ru-N": {"shortest_A": 2.16, "within_2.6_A": {"pairs_per_nm2": 9.9, "mean_A": 2.26}}, "Ru-Ti": {"shortest_A": 2.44, "within_3.67_A": {"pairs_per_nm2": 48.4, "mean_A": 3.01}}}, "work_of_separation_J_m2": 2.11, "work_of_parting_one_layer_within_the_wire_J_m2": 4.99, "found_by": "learned potentials' searches over translations and the number of the wire's atoms, with the lowest forms relaxed in r²SCAN. The orientation and termination were chosen, and the interface was kept sharp."}, "in_the_perfect_crystal": [{"form": "in place of Ru", "r²SCAN": {"site_without_the_guest": {"neighbours": "12 Ru at a mean 2.67 Å", "Voronoi_volume_A3": 13.5}, "guest_to_neighbours_A": {"Ru": [2.67, 2.67, 2.67, 2.67, 2.67, 2.67, 2.72, 2.72, 2.72, 2.72, 2.72, 2.72]}, "guest_Voronoi_volume_A3": 13.8, "largest_move_of_the_host_A": 0.03, "guest_Bader_charge_e": 2.05}}], "at_the_interface": [{"form": "in place of Ru, 1.1 Å from the plane", "such_places_per_nm2": 0.99, "r²SCAN": {"site_without_the_guest": {"neighbours": "9 Ru at a mean 2.69 Å, 2 N at a mean 2.80 Å and 2 Ti at a mean 2.73 Å", "Voronoi_volume_A3": 13.6}, "guest_to_neighbours_A": {"Ru": [2.5, 2.53, 2.56, 2.57, 2.61, 2.76, 2.77, 2.92, 2.95], "N": [2.84, 3.09], "Ti": [2.86, 2.88]}, "guest_Voronoi_volume_A3": 14.0, "largest_move_of_the_host_A": 0.15, "guest_Bader_charge_e": 1.72}}, {"form": "in place of Ru, 1.4 Å from the plane", "such_places_per_nm2": 0.99, "r²SCAN": {"site_without_the_guest": {"neighbours": "1 Ti at a mean 2.44 Å, 9 Ru at a mean 2.61 Å and 4 N at a mean 3.31 Å", "Voronoi_volume_A3": 13.2}, "guest_to_neighbours_A": {"Ru": [2.44, 2.48, 2.48, 2.56, 2.63, 2.66, 2.7, 2.74, 2.76], "Ti": [2.66], "N": [3.33, 3.36, 3.43, 3.5]}, "guest_Voronoi_volume_A3": 13.5, "largest_move_of_the_host_A": 0.13, "guest_Bader_charge_e": 1.71}}, {"form": "in place of Ru, 1.0 Å from the plane", "such_places_per_nm2": 0.99, "r²SCAN": {"site_without_the_guest": {"neighbours": "1 N at a mean 2.29 Å, 9 Ru at a mean 2.73 Å and 2 Ti at a mean 2.69 Å", "Voronoi_volume_A3": 13.5}, "guest_to_neighbours_A": {"Ru": [2.53, 2.55, 2.61, 2.62, 2.63, 2.69, 2.73, 2.92, 3.01], "N": [2.66, 3.27], "Ti": [2.83, 2.93]}, "guest_Voronoi_volume_A3": 14.1, "largest_move_of_the_host_A": 0.14, "guest_Bader_charge_e": 1.78}}, {"form": "in place of Ru, 1.1 Å from the plane", "such_places_per_nm2": 0.99, "r²SCAN": {"site_without_the_guest": {"neighbours": "9 Ru at a mean 2.69 Å, 2 N at a mean 2.80 Å and 2 Ti at a mean 2.72 Å", "Voronoi_volume_A3": 13.6}, "guest_to_neighbours_A": {"Ru": [2.51, 2.55, 2.55, 2.6, 2.63, 2.77, 2.78, 2.88, 2.94], "Ti": [2.84, 2.9], "N": [2.85, 3.07]}, "guest_Voronoi_volume_A3": 14.1, "largest_move_of_the_host_A": 0.09, "guest_Bader_charge_e": 1.69}}, {"form": "in place of Ru, 1.4 Å from the plane", "such_places_per_nm2": 0.99, "r²SCAN": {"site_without_the_guest": {"neighbours": "1 Ti at a mean 2.45 Å, 9 Ru at a mean 2.61 Å and 4 N at a mean 3.31 Å", "Voronoi_volume_A3": 13.2}, "guest_to_neighbours_A": {"Ru": [2.46, 2.46, 2.47, 2.6, 2.66, 2.67, 2.68, 2.74, 2.74], "Ti": [2.66], "N": [3.3, 3.37, 3.42, 3.51]}, "guest_Voronoi_volume_A3": 13.6, "largest_move_of_the_host_A": 0.13, "guest_Bader_charge_e": 1.69}}, {"form": "in place of Ru, 1.0 Å from the plane", "such_places_per_nm2": 0.99, "r²SCAN": {"site_without_the_guest": {"neighbours": "1 N at a mean 2.30 Å, 2 Ti at a mean 2.71 Å and 9 Ru at a mean 2.73 Å", "Voronoi_volume_A3": 13.5}, "guest_to_neighbours_A": {"Ru": [2.52, 2.6, 2.6, 2.64, 2.66, 2.69, 2.73, 2.86, 3.0], "N": [2.65, 3.28], "Ti": [2.81, 2.95]}, "guest_Voronoi_volume_A3": 14.1, "largest_move_of_the_host_A": 0.14, "guest_Bader_charge_e": 1.77}}, {"form": "in place of Ru, 3.2 Å from the plane (the roomiest site)", "such_places_per_nm2": 0.99, "r²SCAN": {"site_without_the_guest": {"neighbours": "12 Ru at a mean 2.69 Å", "Voronoi_volume_A3": 13.9}, "guest_to_neighbours_A": {"Ru": [2.62, 2.68, 2.69, 2.73, 2.73, 2.73, 2.74, 2.75, 2.75, 2.76, 2.78, 2.8]}, "guest_Voronoi_volume_A3": 14.4, "largest_move_of_the_host_A": 0.1, "guest_Bader_charge_e": 1.97}}, {"form": "in place of Ru, 3.4 Å from the plane (the tightest site)", "such_places_per_nm2": 0.99, "r²SCAN": {"site_without_the_guest": {"neighbours": "12 Ru at a mean 2.65 Å", "Voronoi_volume_A3": 13.1}, "guest_to_neighbours_A": {"Ru": [2.51, 2.51, 2.52, 2.58, 2.61, 2.65, 2.67, 2.72, 2.72, 2.82, 2.83, 2.84]}, "guest_Voronoi_volume_A3": 13.2, "largest_move_of_the_host_A": 0.1, "guest_Bader_charge_e": 2.12}}], "cohesion": {"method": "The cell is parted between its two materials by 13 Å of vacuum, with a dipole correction, and relaxed. The change in the work of separation is the guest's energy on the faces less that in its lowest form at the interface (Rice and Wang's measure), so a positive one strengthens it and a negative one embrittles it. This is ideal brittle parting, with no plasticity, and it matters only as far as the guest gathers there. r²SCAN relaxed 3 of the potential's forms on the faces. The two materials stay joined at the cell's second interface.", "lab_check": "This sort missed its lab check, of the sign of a guest's effect on adhesion. With the guest in the lowest form that counted on either face, r²SCAN (in some cases r²SCAN+rVV10) had the right sign in 12 of 13 cases where it lowers a measured adhesion, and in 6 of 11 where it raises one (3 of 11 before we found values on oxides' faces unsound, and stopped counting them). With the guest kept on the wire's face those were 9 of 13 and 9 of 11. Most of the measurements are loose, and a bare face can be far more reactive than a real one.", "with_the_guest_on_the_face_of_the_wire": {"form": "in place of Ru, 0.1 Å beyond the outermost plane of the face of Ru", "r²SCAN": {"site_without_the_guest": {"neighbours": "9 Ru at a mean 2.66 Å"}, "guest_to_neighbours_A": {"Ru": [2.71, 2.72, 2.72, 2.74, 2.74, 2.75, 2.75, 2.75, 2.75]}, "largest_move_of_the_host_A": 0.04, "guest_Bader_charge_e": 1.48, "change_in_work_function_eV": -0.03, "segregation_energy_eV": -1.07}, "change_in_work_of_separation_eV_per_guest": {"r²SCAN": -0.46, "PBEsol": -0.49, "RPBE": -0.33}, "at_this_coverage": {"r²SCAN": {"J_m2": -0.07, "percent_of_the_clean_work": -3.4}}, "agreement": "The methods agree on the sign. In r²SCAN, PBEsol and RPBE it lowers the work of separation of the interface. They span 0.16 eV, or 33% of the largest."}, "with_the_guest_on_the_face_of_the_other_material": {"form": "added, 1.9 Å beyond the outermost plane of the face of TiN", "r²SCAN": {"guest_to_neighbours_A": {"N": [1.88]}, "largest_move_of_the_host_A": 0.1, "guest_Bader_charge_e": 0.47, "change_in_work_function_eV": 0.76, "segregation_energy_eV": 1.66}, "change_in_work_of_separation_eV_per_guest": {"r²SCAN": 2.26, "PBEsol": 2.24, "RPBE": 2.24}, "at_this_coverage": {"r²SCAN": {"J_m2": 0.36, "percent_of_the_clean_work": 16.9}}, "agreement": "The methods agree on the sign. In r²SCAN, PBEsol and RPBE it raises the work of this parting, which isn't the easiest. They span 0.02 eV, or 1% of the largest."}}, "structure": {"about": "The lowest form at the interface, relaxed in r²SCAN, in Å, from the guest outwards. The interface is normal to z.", "cell": [[-2.704, 9.368, 0.0], [-10.817, 0.0, 0.0], [-0.429, -0.502, 21.452]], "atoms": "Al 0.00 0.00 0.00; Ru 1.35 -0.68 -2.00; Ru -1.42 -0.71 -1.98; Ru -1.31 2.18 0.35; Ru -0.03 1.68 -1.95; Ru 1.39 -2.20 0.11; Ru -1.41 -2.35 0.32; Ru 2.75 0.17 0.33; N 0.65 -1.05 2.55; Ti 1.01 1.00 2.48; Ti -1.37 -0.60 2.46; Ru -2.90 0.02 0.28; Ru 1.39 2.58 0.33; N -1.06 1.54 2.46; Ru -0.03 -3.05 -1.90; Ru 2.63 1.66 -1.94; Ru -2.73 1.65 -1.88; Ti 2.69 -1.51 2.44; Ti 0.30 -3.12 2.42; N 3.09 0.59 2.42; N -1.75 -2.71 2.42; Ru -0.04 0.10 -4.06; N 1.40 3.12 2.44; N -3.46 -0.19 2.39; Ti -3.09 1.87 2.42; Ti -0.69 3.62 2.43; Ru 2.68 -3.01 -1.93; Ru 3.99 -0.70 -2.01; Ru -2.70 -3.04 -2.04; Ru -1.37 3.95 -1.84; Ru -4.06 -0.68 -2.08; Ru 1.31 4.02 -1.88; Ru 4.10 -2.18 0.29; Ru -4.09 -2.26 -0.10; Ru 4.05 2.45 -0.05; Ti 0.67 -1.06 4.58; N 1.04 1.06 4.54; N -1.42 -0.63 4.54; Ru 1.30 -2.27 -4.09; Ru -4.22 2.40 0.18; Ru -1.36 -2.25 -4.10; Ru 2.68 0.11 -4.10; Ti -1.05 1.53 4.56; Ru -2.72 0.12 -4.11; Ru 1.32 2.45 -4.08; Ru -1.40 2.44 -4.06; N 2.40 -3.68 2.44; Ti -3.79 -2.36 2.32; Ti 3.43 2.83 2.37; Ru 2.71 -4.44 0.28; Ru -2.78 -4.58 -0.01; Ru -2.71 4.62 0.33; Ru 5.38 0.09 -0.11; N 2.76 -1.50 4.54; N -2.75 4.13 2.44; Ti 3.13 0.63 4.51; N 0.31 -3.19 4.54; Ti -1.78 -2.78 4.51; Ti 5.15 0.26 2.34; N 4.78 -1.94 2.38; Ti 1.41 3.16 4.52; Ti -3.52 -0.24 4.49; N -3.14 1.92 4.51; N -0.68 3.62 4.53; Ru -4.06 3.99 -1.94; Ru 4.03 3.99 -2.08; Ru -5.42 1.65 -2.09; Ru 4.02 -2.25 -4.09; N -5.18 2.36 2.36; Ru -4.09 -2.26 -4.15; Ru 4.02 2.42 -4.13; Ru -0.05 4.77 -4.06; Ru -4.06 2.45 -4.12; Ti 2.39 -3.66 4.55; N 3.50 2.77 4.48; N -3.88 -2.34 4.45; Ru 1.31 -0.68 -6.19; Ru -0.06 1.66 -6.19; Ru -1.41 -0.69 -6.25; Ti 4.44 -4.01 2.42; Ru 5.35 -3.05 -2.04; Ti -2.77 4.08 4.52; Ru 5.38 0.08 -4.15; Ti 1.04 1.04 6.64; Ti -1.43 -0.65 6.63; N 0.68 -1.07 6.69; Ru -2.72 4.78 -4.05; Ru 2.67 4.77 -4.11; Ti 4.85 -1.90 4.47; N 5.22 0.21 4.46; N -1.05 1.49 6.66; Ti -4.80 4.41 2.38; Ru -0.06 -3.05 -6.23; Ru 2.68 1.66 -6.22; Ru -2.75 1.66 -6.26; Ru 5.47 -4.57 0.12; Ti -5.23 2.33 4.49; N 3.13 0.64 6.62; Ti 2.75 -1.52 6.66; Ru 2.68 -3.02 -6.18; Ti 0.31 -3.18 6.66; N -1.79 -2.78 6.61; Ru 4.04 -0.69 -6.25; Ru -2.73 -3.04 -6.26; N -3.51 -0.22 6.60; Ru 1.32 4.01 -6.19; Ru -4.08 -0.69 -6.27; N 1.41 3.20 6.65; Ru -1.41 3.99 -6.21; N 4.48 -4.05 4.51; Ti -3.14 1.88 6.61; Ti -0.68 3.63 6.65; N 2.39 -3.62 6.67; Ti 3.50 2.80 6.60; N -4.86 4.47 4.47; Ti -3.88 -2.35 6.57; N -2.77 4.04 6.62; N 6.54 -4.48 2.37; Ru -0.06 0.09 -8.28; Ru -5.42 4.77 -4.14; N 4.85 -1.91 6.60; Ru 4.04 3.99 -6.28; Ru -5.43 1.66 -6.28; Ru -4.09 3.99 -6.27; Ru 1.28 -2.25 -8.24; Ti -5.60 0.24 6.58; Ru 1.32 2.45 -8.26; Ru 2.70 0.11 -8.30; N -5.23 2.34 6.60; Ru 5.38 -3.04 -6.26; Ru -1.39 -2.24 -8.40; Ru -1.41 2.44 -8.38; N -1.45 -0.70 8.72; Ru -2.74 0.12 -8.44; Ti 0.60 -1.02 8.80; N 1.07 1.06 8.77; Ti 4.48 -4.03 6.62; Ti -1.11 1.55 8.75; N -4.25 -4.47 6.59; Ti 6.57 -4.45 4.48; Ti 3.18 0.61 8.71; N 2.82 -1.47 8.74; Ti -4.86 4.43 6.58; N 0.25 -3.23 8.75; Ti -1.83 -2.81 8.71; Ti -3.51 -0.27 8.70; Ti 1.47 3.12 8.76; N -3.15 1.83 8.69; N -0.73 3.59 8.77; Ru 4.05 -2.24 -8.32; Ru -0.05 4.78 -8.24; Ru -4.10 -2.27 -8.40; Ru 4.04 2.41 -8.44; Ru -4.10 2.46 -8.48; N -3.88 -2.34 8.66; N 3.51 2.84 8.69; Ti 2.46 -3.68 8.81; Ru 5.37 0.07 -8.43; Ru 2.70 4.77 -8.37; Ti -2.82 4.07 8.71; Ru -2.73 4.78 -8.41; Ti 4.90 -1.88 8.68; Ru 1.32 -0.70 -10.23; N -5.61 0.27 8.69; Ti -5.22 2.33 8.68; Ru 0.01 1.65 -10.32; N 4.52 -4.00 8.71; Ti -4.24 -4.42 8.67; Ru -1.35 -0.60 -10.64; Ru 2.57 1.62 -10.44; N -4.85 4.40 8.70; Ru 2.64 -3.02 -10.22; Ru 0.08 -2.98 -10.59; Ru 1.29 3.99 -10.29; Ru -5.44 4.78 -8.45; Ru -2.75 1.80 -10.65; Ru -2.82 -3.02 -10.47; Ru -4.14 -0.76 -10.47; Ru -1.25 4.02 -10.50; Ru 3.92 -0.75 -10.61; Ru 4.00 3.90 -10.64; Ru -5.47 1.52 -10.61; Ru -4.13 4.14 -10.61; Ru 5.32 -3.09 -10.65"}, "run_times": ["relaxations with the learned potential PET-MAD, which propose the guest's sites, 3 runs (96 to 184 atoms): 126 to 315 s each on 16 vCPUs (AMD EPYC, Intel Xeon).", "r²SCAN relaxation, 3 runs (96 to 97 atoms): 80 to 416 s each on 8 vCPUs (AMD EPYC).", "r²SCAN single point, with a search for lower electronic states, in the DFT code, 2 runs (96 atoms): 644 to 664 s each on 8 vCPUs (AMD EPYC).", "PBEsol stresses of the perfect crystal, for its lattice, in the DFT code (2 atoms): 13 s on 16 vCPUs (AMD EPYC).", "PBEsol single point, with a search for lower electronic states, in the DFT code, 2 runs (96 atoms): 454 to 578 s each on 8 vCPUs (AMD EPYC, Intel Xeon).", "RPBE stresses of the perfect crystal, for its lattice, in the DFT code (2 atoms): 13 s on 16 vCPUs (AMD EPYC).", "RPBE single point, with a search for lower electronic states, in the DFT code, 2 runs (96 atoms): 588 to 755 s each on 8 vCPUs (AMD EPYC, Intel Xeon).", "r²SCAN relaxation, 11 runs (184 atoms): 244 to 520 s each on 16 vCPUs (AMD EPYC, Intel Xeon).", "r²SCAN single point, with a search for lower electronic states, in the DFT code, 9 runs (184 atoms): 1,197 to 4,714 s each on 16 vCPUs (AMD EPYC, Intel Xeon).", "PBEsol single point, with a search for lower electronic states, in the DFT code, 3 runs (184 to 185 atoms): 30 to 42 s each on one H100.", "PBEsol single point, with a search for lower electronic states, in the DFT code, 2 runs (184 atoms): 29 to 40 s each on one H200.", "RPBE single point, with a search for lower electronic states, in the DFT code, 3 runs (184 to 185 atoms): 37 to 45 s each on one H100.", "RPBE single point, with a search for lower electronic states, in the DFT code, 2 runs (184 atoms): 37 to 39 s each on one H200.", "r²SCAN relaxation (184 atoms): 20 s on one H200.", "r²SCAN relaxation, 4 runs (184 to 185 atoms): 17 to 25 s each on one H100.", "r²SCAN single point, with a search for lower electronic states, in the DFT code (184 atoms): 73 s on one H200.", "r²SCAN single point, with a search for lower electronic states, in the DFT code, 2 runs (184 to 185 atoms): 82 to 93 s each on one H100."]}